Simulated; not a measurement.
{"formula": "Hg3CdS4", "space_group": "Pmn2_1", "property": "point defect", "of": {"defect": "S on Cd's site"}, "method": {"name": "r²SCAN+rVV10 supercell at one k-point, searched from several starting structures in PBEsol, corrected for its size, and set against HSE06's band edges", "program": "VASP 6.6.1, with our DFT code for the band edges and the permittivity, and pydefect 0.10.1 for the correction"}, "caution": "Some of these results are doubtful; see the notes after them.", "values": {"host_band_gap_eV": 0.89, "stable_charges": [2, 1, 0], "further_charges_may_be_stable": true, "transition_levels": [{"charges": "+2/+1", "above_valence_band_eV": 0.33, "below_conduction_band_eV": 0.56}, {"charges": "+1/0", "above_valence_band_eV": 0.6, "below_conduction_band_eV": 0.29}], "formation_energy_with_fermi_level_at_valence_band_top_eV": {"+4": 0.99, "+3": 0.78, "+2": 0.64, "+1": 0.96, "0": 1.57}, "formation_energy_with_fermi_level_in_mid_gap_eV": 1.41, "growth_for_these_energies": {"favours_the_defect": "most", "chemical_potentials_from_elements_at_0_K_eV": {"S": 0.0, "Cd": -1.57}, "in_equilibrium_with": ["the phases into which the crystal would decompose, in its place", "elemental S", "solid CdS from the Materials Project"]}, "opposite_growth": {"chemical_potentials_from_elements_at_0_K_eV": {"S": -0.48, "Cd": -1.09}, "in_equilibrium_with": ["the phases into which the crystal would decompose, in its place", "elemental Hg", "solid CdS from the Materials Project", "solid HgS from the Materials Project"], "adds_to_formation_energy_eV": 0.97}, "unpaired_electrons": {"+2": 0, "+1": 1, "0": 0}, "capture_of_a_carrier": {"charge_before": 2, "captures": "electron", "zero_phonon_line_eV": 0.56, "relaxation_energy_eV": 0.4, "mean_phonon_energy_meV": 22, "huang_rhys_factor": null, "classical_barrier_to_nonradiative_capture_eV": 0.02, "emission_peak_if_radiative_eV": null, "emission_width_at_300_K_eV": null}}, "structure": {"cell": {"a": 8.323, "b": 7.209, "c": 6.791}, "sites": [["Hg", "2a", 0, 0.1672, 0], ["Hg", "4b", 0.2497, 0.3333, 0.4999], ["Cd", "2a", 0, 0.8327, 0.4997], ["S", "2a", 0, 0.1641, 0.6231], ["S", "2a", 0, 0.8332, 0.1262], ["S", "4b", 0.2486, 0.6673, 0.6229]], "relaxed_in": "r²SCAN+rVV10", "starting_structure": "a calculated one from the Alexandria database"}, "ground_state": {"method": "r²SCAN+rVV10", "program": "our DFT code", "energy_above_hull_meV_per_atom": 36, "magnetic_order": "none"}, "notes_on_the_results": {"notes": ["Charges from +4 to 0 were calculated, in a supercell of 48 atoms whose images lie 9.9 Å apart. There, at one mean-value k-point, away from Γ, VASP relaxed 19 defect structures with PBEsol, and then, with r²SCAN+rVV10, the best at each charge that the defect held. A relaxation stops, often at its first step in the second functional, once it is predicted to gain under 4 meV more in the first or 8 meV in the second, and that gain is counted. One that runs out of steps may have up to 50 meV left. The size correction (after Kumagai and Oba) uses a static permittivity of 15.6 to 16.8 by axis, from our DFT code's perturbation theory with r²SCAN. That functional gives this crystal a direct gap of only 0.31 eV, so the permittivity is a rough one, from a coarse k-mesh that avoids the points of high symmetry.", "Aligned by the mean electrostatic potential, HSE06's valence-band top lies 0.34 eV below r²SCAN+rVV10's, and its conduction-band bottom 0.29 eV above r²SCAN+rVV10's, whose gap is 0.26 eV with the supercell's settings. These values leave out spin–orbit coupling, which narrows the ground state's gap by 0.04 eV. Unless it is said below, a deep level stays put while those edges move, so its depth changes by that edge's shift.", "At a charge of +2, it has 2 S at 1.97 to 2.04 Å, where Cd had 4 S at 2.53 Å (of which 2 S are now 2.79 Å away), and lies 0.5 Å off the site. At a charge of +1, with one unpaired electron and 37% of the atoms' spin on one S, it has 2 S at 1.99 to 2.06 Å, where Cd had 4 S at 2.53 Å (of which 2 S are now 2.97 Å away), and lies 0.9 Å off the site, and one S atom has moved 0.7 Å off its site. At a charge of 0, it has 2 S at 2.03 to 2.11 Å, where Cd had 4 S at 2.53 Å (of which 2 S are now 2.99 to 3.10 Å away), and lies 1.0 Å off the site, and 2 S atoms have moved 0.6 to 0.7 Å off their sites.", "At a charge of +4 it or the atoms near it can rearrange, but the best such structure that was found misses being stable by 0.36 eV where it comes nearest: it has 4 S at 1.93 to 2.16 Å, where Cd had 4 S at 2.53 Å.", "These energies put the crystal 36 meV per atom above its competing phases of other formulas, so it is taken as level with them, which narrows the chemical potentials' range or fixes them.", "At a charge of +2 the defect can capture an electron from the conduction-band bottom, which frees 0.56 eV. The atoms then move, by 23.8 amu^½ Å in mass-weighted distance, and give 0.40 eV to phonons, so the emission peaks at 0.17 eV. Of that relaxation, 0.09 eV is the correction for the cell's size, mostly for the ions' polarisation beyond it. The motion and its forces are only those within the cell. By the forces that set off that motion, the phonons' mean energy is 22 meV, and so the Huang–Rhys factor is 18. That makes the band 0.22 eV wide at half its height in the cold, and 0.35 eV at 300 K. The two states' parabolas cross 0.02 eV up, which is the classical barrier to capture without light. Any error in HSE06's gap passes into these energies. Stiff modes rule the phonons' mean energy, and far softer ones the atoms' motion, so that Huang–Rhys factor can't be trusted. By these energies so much of what the capture frees goes to phonons that it would hardly give light, so its peak and width are only for information. In our tests in GaN, this method's emission peaks were 0.15 to 0.9 eV too low.", "No run was made at a negative charge, since the search stops where PBEsol shows no level of the defect's own for more electrons, so such a state isn't ruled out.", "At a charge of +3, where it isn't stable, the last carriers may be the band's own, which only so small a cell holds near the defect. The level (+2/+1) lies inside r²SCAN's own valence band, and would leave the gap if it moved with that edge to HSE06's. Only the nearest neighbours are listed, so longer bonds may be left out.", "Another form of this crystal is 1 meV per atom lower, so this one may be unstable to a distortion that this supercell can't hold.", "The remaining notes are on the crystal's structure and ground state.", "In r²SCAN+rVV10, a gap as narrow as this crystal's is often half the real one, or less."], "on_the_method": {"known_error": "This sort of defect wasn't checked systematically, but donors' levels deeper than 0.1 eV were 0.4 eV from measured ones on average, and anion vacancies' 0.6 eV; formation energies were 0.5 eV off for Schottky and Frenkel pairs, nearly all in halides, and a like calculation of neutral oxygen vacancies was 0.8 eV off."}}, "run_times": {"this_property": ["Our DFT code, r²SCAN single point, 2 runs (16 atoms): 17 s (24 k-points) and 50 s (96 k-points) on 4 vCPUs (AMD EPYC).", "Our DFT code, r²SCAN single point with band energies (16 atoms, 72 k-points, bands at 93 k-points): 28 s on 16 vCPUs (AMD EPYC).", "Our DFT code, r²SCAN single point with band energies (16 atoms, 72 k-points, bands at 4 k-points): 35 s on 4 vCPUs (AMD EPYC).", "Our DFT code, HSE06 single point (16 atoms, 54 k-points): 2.0 min on 32 vCPUs (AMD EPYC).", "Our DFT code, r²SCAN single point with band energies (16 atoms, 54 k-points, bands at 4 k-points): 30 s on 4 vCPUs (AMD EPYC).", "Our DFT code, r²SCAN DFPT permittivity and Born charges with their ground state (16 atoms, 24 k-points): 4.3 min on 16 vCPUs (AMD EPYC).", "Our DFT code, r²SCAN DFPT Γ-point phonons with their ground state (16 atoms, 24 k-points): 37 min on 16 vCPUs (AMD EPYC).", "pydefect, finite-size charge corrections, 21 runs: 2 to 3 s each on 4 vCPUs, summing to 48 s.", "Its runs, timed or not, include those on the perfect crystal, and any on an element, but not those behind its hull of competing phases."]}}